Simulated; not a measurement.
{"formula": "Mg2CuZn2", "space_group": "Cmc2_1", "property": "plasma frequency and Fermi velocity", "method": {"name": "r²SCAN", "program": "The DFT code and BoltzTraP2 26.3.1", "known_error": "In our tests on 28 metals, its plasma frequencies missed the measured ones by 13% in the median and were mostly too high, most of all in the magnets Fe and FeSn, at 1.7 and 2.6 times the measured."}, "notes": ["BoltzTraP2 interpolated the bands from 565 irreducible k-points. The sums over the Fermi surface are at 300 K, without spin–orbit coupling. The plasma frequency is Drude's, unscreened. All electrons are taken to have one mean free path λ, which isn't calculated. Correlations that make electrons heavier are left out."], "structure": {"cell": {"a": 4.262, "b": 14.504, "c": 5.268}, "sites": [["Mg", "4a", 0, 0.0711, 0], ["Mg", "4a", 0, 0.2762, 0.2526], ["Cu", "4a", 0, 0.1212, 0.5136], ["Zn", "4a", 0, 0.3549, 0.7687], ["Zn", "4a", 0, 0.4631, 0.1618]], "relaxed_in": "r²SCAN", "starting_structure": "a calculated one from the Alexandria database"}, "values": {"plasma_frequency_eV": 5.71, "rms_fermi_velocity_1e5_m_per_s": 9.29, "resistivity_times_mean_free_path_1e-16_ohm_m2": 15.2, "lowest_plasma_frequency_eV": 3.82, "highest_plasma_frequency_eV": 7.36, "resistivity_times_mean_free_path_along_best_axis_1e-16_ohm_m2": 9.71, "resistivity_times_mean_free_path_along_worst_axis_1e-16_ohm_m2": 30.1}, "ground_state": {"method": "r²SCAN", "program": "dft", "energy_above_hull_meV_per_atom": 74, "magnetic_order": "none"}, "notes_on_the_results": {"notes": ["The plasma frequency is 7.36 eV along a, 5.39 along c and 3.82 along b, with a root mean square of 5.71. On their own k-mesh, these sums have 0.24 states per eV and atom at the Fermi level.", "The resistivity times λ is 9.71 × 10⁻¹⁶ Ω m² along a, 16.5 along c and 30.1 along b, with a harmonic mean of 15.2."]}, "run_times": {"this_property": ["r²SCAN single point with band energies, 5 runs (10 atoms, 270 k-points): from 10 s (bands at 99 k-points) to 22 s (bands at 320 k-points) on 16 vCPUs (AMD EPYC), summing to 87 s.", "BoltzTraP2, band interpolation and Boltzmann transport, 3 runs (10 atoms, 6 bands): from 14 s (99 irreducible k-points) to 16 s (565 irreducible k-points) on 4 vCPUs (AMD EPYC), summing to 44 s.", "Together these used 26 vCPU-minutes."]}}